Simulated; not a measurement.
{"formula": "PtS2", "space_group": "P-3m1", "property": "vacancy", "of": {"defect": "S vacancy", "charge": 0}, "method": {"name": "r²SCAN+rVV10 supercell, relaxed in a fixed cell", "program": "dft", "known_error": "In 25 pure metals the vacancy's energy was 0.3 eV from the measured one on average and up to 1.1 eV off, and five vacancies other than O's in compounds with a gap were 0.2 to 1.1 eV too low; no alloy or metallic compound was checked, and of magnetic compounds only two oxides, whose O vacancies were 0.3 and 0.9 eV too high."}, "notes": ["It is in a supercell of 72 atoms that repeats every 10.3 Å.", "In the compound the chemical potential of S is at most its element's, and wherever it is lower, the vacancy costs less by as much.", "Only the neutral defect was calculated, though in a crystal with a gap a charged one may cost less.", "The values leave out spin–orbit coupling."], "caution": "The crystal's structure or ground state is in some doubt; see the notes after the results.", "structure": {"cell": {"a": 3.552, "c": 5.127}, "sites": [["Pt", "1a", 0, 0, 0], ["S", "2d", "1/3", "2/3", 0.2391]], "relaxed_in": "r²SCAN+rVV10", "starting_structure": "a measured one from the Crystallography Open Database"}, "values": {"formation_energy_with_its_atom_put_in_its_element_eV": 2.08, "the_same_with_no_atom_moved_eV": 2.22, "element_as": "orthorhombic S₈ (space group Fddd)", "change_of_net_moment_muB": 0.0}, "ground_state": {"method": "r²SCAN+rVV10", "program": "dft", "energy_above_hull_meV_per_atom": 0, "magnetic_order": "none"}, "notes_on_the_results": {"notes": ["Relaxing moves the nearest atoms: 3 Pt by 0.02 Å inwards on average.", "The crystal's gap in r²SCAN+rVV10 is 0.78 eV, and the vacancy leaves no level deep in it, and no free electrons or holes. Its filled levels lie in the valence band or near it, so any electrons that it frees have gone there.", "A learned potential (PET-OMat) gave DFT its first guess, and found no other low minimum by pushing the atoms around this vacancy.", "The remaining notes are on the crystal's structure and ground state.", "At its size, the gap in r²SCAN+rVV10 is typically 20 to 40% too narrow, by our tests, and can be under half the real one."]}, "run_times": {"this_property": ["The learned potential PET-OMat, relaxations of a supercell with a vacancy (71 atoms, 1 defect position): 25 s on 16 vCPUs (Intel Xeon).", "r²SCAN+rVV10 relaxation in a fixed cell, 2 runs (12 k-points, 4 steps): 98 s (71 atoms) and 2.8 min (72 atoms) on 16 vCPUs.", "r²SCAN+rVV10 single point, 4 runs (71 atoms): from 49 s (12 k-points) to 1.8 min (12 k-points, spin-polarised) on 16 vCPUs, summing to 5.6 min.", "r²SCAN+rVV10 single point, 2 runs (3 atoms): 2 s (864 k-points) and 2 s (288 k-points) on 4 vCPUs (AMD EPYC).", "Together these used 2.8 vCPU-hours.", "Its runs, timed or not, include those on the perfect crystal, but not any shared ones behind its element's energy."]}}